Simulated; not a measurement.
{"formula": "YMgScSe4", "space_group": "Imma", "property": "refractive index and optical absorption", "method": {"name": "r²SCAN+rVV10 by independent particles, moved to HSE06's gap, without excitons, local fields, phonons or spin–orbit coupling", "program": "dft", "known_error": "In our tests on 54 crystals with direct gaps over 1.2 eV, it missed the refractive index measured below the gap by 3% on average, while Abbe numbers were about a quarter too high, and absorption near the edge was often only half the measured."}, "notes": ["The onsets share the error of HSE06's gap. In our tests on 150 semiconductors to which it gave 1 to 4 eV, HSE06 missed the measured gap by 0.3 eV on average, and was up to about 1 eV too narrow in ionic ones.", "The remaining notes are on the crystal's structure and ground state.", "The gap in r²SCAN+rVV10 is typically 20 to 30% too narrow, by our tests."], "caution": "Some of these results are doubtful; see the notes after them.", "values": {"refractive_index_at_long_wavelengths": 2.47, "electronic_permittivity": 6.11, "refractive_index_at_589_nm": 2.69, "refractive_index_at_589_nm_by_polarisation": {"along a": 2.72, "along b": 2.67, "along c": 2.7}, "birefringence_at_long_wavelengths": 0.024, "birefringence_at_589_nm": 0.049, "abbe_number": null, "onset_of_direct_absorption_at_1_per_μm_eV": 2.62, "onset_above_band_gap_eV": 0.55, "onset_of_direct_absorption_at_10_per_μm_eV": 3.19, "direct_absorption_at_589_nm_per_μm": 0.022, "efficiency_of_an_ideal_solar_cell_0.5_μm_thick_by_direct_absorption_percent": 9.2}, "structure": {"cell": {"a": 7.972, "b": 8.092, "c": 11.37}, "sites": [["Y", "4a", 0, 0, 0], ["Mg", "4e", 0, 0.25, 0.6267], ["Sc", "4c", 0.25, 0.25, 0.25], ["Se", "8h", 0, 0.0191, 0.2497], ["Se", "8i", 0.2468, 0.25, 0.0117]], "relaxed_in": "r²SCAN+rVV10", "starting_structure": "a calculated one from the Alexandria database"}, "ground_state": {"method": "r²SCAN+rVV10", "program": "dft", "energy_above_hull_meV_per_atom": 13, "magnetic_order": "none"}, "notes_on_the_results": {"notes": ["Every transition is moved up by 0.48 eV, which makes the least direct gap 2.07 eV, as in HSE06. That is also its band gap.", "The transition across r²SCAN+rVV10's least direct gap, at Γ, is weak: its Kane energy 2|p|²/m is 0.04 eV, as a mean over polarisations (0.04 along a, 0.00 along b and 0.10 along c). That is summed over the 2 transitions within about 0.03 eV of the lowest. The first transition at that point whose mean Kane energy is 1 eV or more lies 1.15 eV higher.", "Direct absorption that is under 1 per μm, but can still matter in a thick piece, begins at the least direct gap of 2.07 eV.", "Some polarisation reaches 1 per μm at 2.54 eV, and at 2.81 eV all of them do, a spread of 0.27 eV. By axis, it is first reached at 2.54 eV along a, 2.81 eV along b and 2.67 eV along c.", "Up to 9 eV, the mean ε₂, smoothed, has peaks of 7.8 at 3.5 eV, 6.7 at 4.9 eV and 8.3 at 6.0 eV.", "Light of 589 nm lies above the direct gap, so the index there is the real part of a complex one, which we haven't tested and which can change fast with the wavelength. The mean index rises by 0.2322 from 656 to 486 nm, for an Abbe number of 7.3, which doesn't count, since the crystal absorbs at or near those wavelengths.", "Sunlight (AM1.5G) offers 13.1 mA/cm² above the band gap of 2.07 eV, of which a film 500 nm thick on a mirror, with no reflection at its front, absorbs 5.7. With only the radiative loss of a perfect absorber with that gap, a film's efficiency would be 9.2%.", "Spin–orbit coupling, which is left out, narrows the least direct gap by 0.14 eV, and may move the onsets by as much."]}, "run_times": {"this_property": ["HSE06 single point with band energies (14 atoms, 3×3×3 k-mesh, bands at 3 k-points): 26 s on 16 vCPUs (AMD EPYC).", "r²SCAN+rVV10 single point with independent-particle optics, 2 runs (14 atoms, 48 k-points): 48 s (1 k-point for the optics, 46 empty bands) and 7.6 min (87 empty bands) on 4 vCPUs (AMD EPYC).", "Together these used 40 vCPU-minutes."]}}